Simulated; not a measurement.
{"step": "CCO* → CO* + C*", "face": "Ru(0001)", "about": "Part of a network of reactions for the thermal atomic layer deposition of Ru on itself. The slab was cut from the crystal at rev-vdW-DF2's lattice (a = 2.711, c = 4.276 Å), and is 6.4 Å thick, with its lowest 50% of atoms held. In rev-vdW-DF2's tests of this slab with Cl, CO and an adatom, a finer k-mesh than the energies' moved an energy of adsorption by up to 0.01 eV (0.5%), a wider cell (where the site was the same) by 0.01 eV (0.6%), and more held layers by 0.07 eV (3.3%), where the percentages are of those energies' mean size.", "method": "Plane-wave PAW DFT in our DFT code. rev-vdW-DF2 made the structures and vibrations, from starts that learned potentials proposed, and r²SCAN+rVV10, optB88-vdW and RPBE are single points on those structures. optB88-vdW is close kin to rev-vdW-DF2, so their agreement shows little, and RPBE has no dispersion, so it binds large fragments too weakly. A star marks what is adsorbed. Each fragment is alone in its cell on a clean face, where a film that grows is crowded and rough. Energies are electronic, with no zero-point energy unless they say so. The slab is Ru64, with its lowest 32 atoms held, in a cell of 1.02 nm² by 22.5 Å, with a dipole correction. Its k-mesh is 2×2 shifted for structures and 3×3 shifted for energies, which are extrapolated from a Gaussian smearing of 0.2 eV. Each energy had a search for lower electronic states. rev-vdW-DF2's also tested for a magnet, and the other methods have spin only where it found one. Wavenumbers are with the slab held still, so by the reduced mass the stretch of a bond to one of its atoms is too low, by up to about half where that atom is much the lighter. Reactants and products are each at their lowest found, and apart, from runs that aren't among those timed here. Atoms count as bonded within 1.22 times the sum of their covalent radii plus 0.1 Å, and hollows of different stacking aren't told apart.", "search": "The learned potential PET-MAD began 18 scans and 40 guesses with the bonds half made, and refined the lowest, which it also tried at 24 other places. Another learned potential climbed from 32 copies of the lowest tops. DFT tried 1 of the lowest paths, and a lower one may exist. Moves between sites and conformers are taken to be faster than the step. One calculator jumped between all these structures, which is the likely cause of any warning on its trajectory's energy.", "known_errors": ["Against 15 barriers of small molecules on Ru, Rh, Ir and NiAl, derived from measurements (three are those of functionals that match molecular beams, one of them RPBE), the mean absolute error was 0.41 eV (46% of the mean size) in rev-vdW-DF2, 0.50 (55%) in r²SCAN+rVV10, 0.35 (39%) in optB88-vdW and 0.16 (18%) in RPBE. On average rev-vdW-DF2 put the 7 from the gas 0.56 eV (77%) too low, the 5 splittings on the surface 0.29 eV (31%) too low and the 3 recombinations 0.28 eV (22%) too high. In rev-vdW-DF2, 29 differences between them of over 0.2 eV (0.87 on average) were 58% off, and 86% had the right sign. So rev-vdW-DF2 missed our pass mark (0.2 eV and 25%, with differences under 50% off and 85% right in sign). RPBE met it. Trends between faces are barely tested. No measured case had a halogen, a precursor or a large ligand, or was on Mo or a silicide.", "No measured case had B, Si, P, a bare cluster or a C–C scission, and the error in an energy of formation grows with each atom.", "A random 162 steps were searched again on PET-MAD alone, about three times as hard and from another seed. In rev-vdW-DF2 its top was over 0.1 eV lower (about 14% of a typical barrier) in 24, and that much higher in 11. Only 10 of the lower ones were converged saddles that lead to the products, and those were at most 0.5 eV lower.", "As a test of the program alone, VASP made r²SCAN+rVV10 single points on the same structures for 1099 steps of smaller fragments without spin. Its barriers differed from our DFT code's by a mean 0.004 eV (0.6% of their mean size), and by at most 0.03."], "outcome": "The top is a saddle that was converged on DFT's forces, with a negative curvature along its mode. DFT relaxations from its two sides gave the structures before and after it. Those could stop at 0.05 eV/Å, so either may be a shelf and no true minimum.", "top_above_the_reactants_eV": {"rev-vdW-DF2": 0.38, "r²SCAN+rVV10": 0.31, "optB88-vdW": 0.43, "RPBE": 0.44, "range": "0.13 eV, 33% of their mean size (0.12 eV without RPBE)"}, "reaction_energy_eV": {"rev-vdW-DF2": -0.63, "r²SCAN+rVV10": -0.81, "optB88-vdW": -0.62, "RPBE": -0.59, "range": "0.22 eV, 33% of their mean size (0.19 eV without RPBE)", "signs": "agree"}, "rates": {"about": "By transition-state theory, at kT/h over the highest in free energy of the top and the two sides, with no tunnelling, diffusion or count of equivalent paths. Where two fragments meet, a constant is per site, and is to be multiplied by both coverages. The adsorbate's atoms vibrate harmonically on a rigid slab, with imaginary modes and those under 50 cm⁻¹ raised to that, which understates the entropy of what is loosely bound.", "°C": [200, 300, 400], "forward": {"rev-vdW-DF2_zero_point_change_to_the_top_eV": -0.06, "rev-vdW-DF2_prefactor_over_the_top_at_300_°C_per_s": "2.4e+12", "log10_rate_constant_per_s": {"rev-vdW-DF2": [9.0, 9.6, 10.0], "r²SCAN+rVV10": [9.8, 10.2, 10.6], "optB88-vdW": [8.4, 9.2, 9.7], "RPBE": [8.4, 9.1, 9.6], "range": [1.4, 1.1, 1.0], "range_without_RPBE": [1.4, 1.0, 0.9]}}, "backward": {"rev-vdW-DF2_zero_point_change_to_the_top_eV": -0.03, "rev-vdW-DF2_prefactor_over_the_top_at_300_°C_per_s": "2.6e+12", "log10_rate_constant_per_s": {"rev-vdW-DF2": [1.9, 3.7, 5.0], "r²SCAN+rVV10": [0.8, 2.9, 4.3], "optB88-vdW": [1.4, 3.4, 4.7], "RPBE": [1.7, 3.6, 4.9], "range": [1.1, 0.8, 0.7], "range_without_RPBE": [1.1, 0.8, 0.7]}}}, "in_rev-vdW-DF2": {"apart": {"CCO*": "C to 3 Ru", "C*": "C to 3 Ru", "CO*": "C to 1 Ru"}, "along_the_path": {"before": {"eV_against_the_top_on_the_structures_mesh": -0.39, "parting_C1–C2_Å": 1.33, "bonded": "C to 3 Ru"}, "top": {"eV_against_the_top_on_the_structures_mesh": 0.0, "parting_C1–C2_Å": 1.76, "bonded": "C to 3 Ru; C to 1 Ru"}, "after": {"eV_against_the_top_on_the_structures_mesh": -0.78, "parting_C1–C2_Å": 3.32, "bonded": "C to 3 Ru (×2)"}}, "at_the_top": {"bonds_to_the_slab_Å": {"C1–Ru(s)": [1.94, 1.94, 2.07], "C2–Ru(s)": [1.94]}, "own_bonds_Å": {"C1–C2": 1.76, "C2–O3": 1.17}, "bader_charge_e": -0.71, "bader_charges_e": {"C1": -0.56, "C2": 0.92, "O3": -1.07}, "work_function_eV": {"clean": 5.3, "with_it": 5.61}, "d_band_centre_of_the_bonded_atoms_when_clean_eV": -1.46, "largest_move_of_a_slab_atom_Å": 0.13, "wavenumbers_cm-1": "399i 53 172 392 404 436 509 622 1864", "structure_Å": "C1 0.00 0.00 1.17; C2 0.00 1.53 2.03; O3 -0.01 1.68 3.20; Ru(s) -1.44 -0.69 0.08; Ru(s) 1.44 -0.68 0.07; Ru(s) 0.00 1.78 0.11"}}, "run_times": ["a search for a fragment's poses with the learned potential PET-MAD (67 atoms): 90 s on 16 vCPUs (AMD EPYC).", "a search for a step's saddles with the learned potential PET-MAD (67 atoms): 351 s on 16 vCPUs (AMD EPYC).", "rev-vdW-DF2 search for a saddle and its ends in our DFT code, with the learned potential PET-MAD choosing the steps (67 atoms): 352 s on 16 vCPUs (AMD EPYC).", "rev-vdW-DF2 relaxation of a slab in our DFT code (64 atoms): 29 s on 16 vCPUs (AMD EPYC).", "rev-vdW-DF2 single point on a slab in our DFT code, with a search for lower electronic states, 3 runs (64 to 67 atoms): 16 to 310 s each on 16 vCPUs (AMD EPYC).", "r²SCAN+rVV10 single point on a slab in our DFT code, with a search for lower electronic states, 2 runs (64 to 67 atoms): 130 to 150 s each on 16 vCPUs (AMD EPYC).", "optB88-vdW single point on a slab in our DFT code, with a search for lower electronic states, 2 runs (64 to 67 atoms): 32 to 39 s each on 16 vCPUs (AMD EPYC).", "RPBE single point on a slab in our DFT code, with a search for lower electronic states, 2 runs (64 to 67 atoms): 24 to 36 s each on 16 vCPUs (AMD EPYC).", "searches for saddles and their ends with a learned potential, and not DFT (67 atoms): 15 s on one shared H100.", "rev-vdW-DF2 force constants of an adsorbate by finite differences in our DFT code (67 atoms): 242 s on 16 vCPUs (AMD EPYC)."]}